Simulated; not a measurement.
{"formula": "AgSn2GeSe4", "space_group": "P2/m", "property": "Mössbauer parameters", "of": {"nucleus": "119Sn"}, "method": {"name": "r²SCAN", "program": "dft", "known_error": "In our tests its isomer shifts missed 27 measured ones by 0.12 mm/s on average, and its splittings were typically a quarter off, and too large for tin(II)."}, "notes": ["The parameters are for atoms at rest. Velocities are for the γ ray of 23.87 keV. The splitting has the sign of eQVzz, for the excited level's tabulated quadrupole moment Q of −132 mb (Stone, IAEA, INDC(NDS)-0833, 2021). A site's number counts its element's sites in the structure's order.", "The isomer shift is against CaSnO₃ or SnO₂, from the density at the nucleus by a straight line that is fitted to the measured shifts of 27 sites. How well it ranks similar crystals hasn't been tested.", "Spin–orbit coupling is left out, which can move the gradients at and beside Sn. In our tests it moved some heavy elements' by next to nothing, and Bi's in Bi₂Se₃ by over half.", "Where the asymmetry is near 1, the signs and Vzz's axis say little."], "values": {"sites": {"Sn1": {"isomer_shift_mm_per_s": 3.52, "quadrupole_splitting_mm_per_s": 0.07, "Vzz_1e21_V_per_m2": -0.8, "asymmetry": 0.46, "Vzz_axis": "at 21° to its shortest bond (to Se)"}, "Sn2": {"isomer_shift_mm_per_s": 3.08, "quadrupole_splitting_mm_per_s": -0.05, "Vzz_1e21_V_per_m2": 0.59, "asymmetry": 0.83, "Vzz_axis": "at 48° to its shortest bond (to Se)"}}, "mean_isomer_shift_mm_per_s": 3.3}, "structure": {"cell": {"a": 7.01, "b": 4.075, "c": 7.087, "beta": 109.55}, "sites": [["Ag", "1a", 0, 0, 0], ["Sn", "1e", 0.5, 0.5, 0], ["Sn", "1g", 0.5, 0, 0.5], ["Ge", "1f", 0, 0.5, 0.5], ["Se", "2m", 0.2366, 0, 0.7409], ["Se", "2n", 0.2393, 0.5, 0.2508]], "relaxed_in": "r²SCAN", "starting_structure": "a calculated one from the Alexandria database"}, "ground_state": {"method": "r²SCAN", "program": "dft", "energy_above_hull_meV_per_atom": 59, "magnetic_order": "none"}, "notes_on_the_results": {"notes": ["At Sn1, a coarser mesh of k-points changes the quadrupole splitting by 0.01 mm/s.", "At Sn2, a coarser mesh of k-points changes the quadrupole splitting by 0.01 mm/s.", "By Löwdin's projections, Sn1's valence shell holds 1.83 s and 1.79 p electrons, of which the p orbital along the axis of Vzz holds 0.60 electrons, and the two across it 0.59 each on average; Sn2's valence shell holds 1.73 s and 1.83 p electrons, of which the p orbital along the axis of Vzz holds 0.61 electrons, and the two across it 0.61 each on average. These counts move charge from anions to cations, so they compare only between sites with like neighbours, and to about 0.03 electron. In our tests an imbalance of under 0.2 electron followed the gradient poorly. In a few test crystals an s electron was worth about +3.6 mm/s of shift, and a p electron −0.4."]}, "run_times": {"this_property": ["r²SCAN single point with electric field gradients, 2 runs (8 atoms): 21 s (960 k-points) and 35 s (2,000 k-points) on 16 vCPUs (AMD EPYC).", "r²SCAN single point (8 atoms, 432 k-points): 16 s on 16 vCPUs (AMD EPYC).", "Together these used 19 vCPU-minutes."]}}